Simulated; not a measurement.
{"formula": "FeMo2O8(O2)", "space_group": "P-1", "property": "relaxed structure and formation energy", "method": {"name": "r²SCAN+rVV10", "program": "dft", "known_error": "On layered crystals in our tests, it missed measured formation enthalpies by 0.08 eV per atom and volumes by 1.9% on average. Its competing phases and elements may have used any of our builds. Put on one zero, their energies agreed within 0.13 meV per atom in nine of ten, but about one magnetic run in fifty ended in another state."}, "notes": ["The hull is built from a list of measured and predicted phases of these elements, in the same method. Most of those were relaxed by a learned potential and then loosely by DFT, which in a few left the potential's cell as it was.", "In our tests the cohesive energies of 22 transition metals missed by 0.4 eV per atom on average, and a compound carries its elements' errors in proportion.", "A label such as Mo1 counts that element's sites, in the structure's order.", "Without a U, the gap in r²SCAN+rVV10 of a compound with moments on an open d shell can be several times too narrow.", "r²SCAN+rVV10 can choose the wrong magnetic order, or give one to a crystal that really has none."], "caution": "Some of these results are doubtful; see the notes after them.", "structure": {"cell": {"a": 7.249, "b": 7.524, "c": 6.749, "alpha": 71.61, "beta": 87.97, "gamma": 85.72}, "sites": [["Fe", "2i", 0.0461, 0.1561, 0.0941], ["Mo", "2i", 0.0789, 0.2678, 0.546], ["Mo", "2i", 0.2774, 0.533, 0.7879], ["O", "2i", 0.0225, 0.1064, 0.8146], ["O", "2i", 0.0119, 0.4974, 0.3144], ["O", "2i", 0.1769, 0.7056, 0.9061], ["O", "2i", 0.1298, 0.1263, 0.3866], ["O", "2i", 0.1937, 0.6909, 0.5117], ["O", "2i", 0.2371, 0.3146, 0.9922], ["O", "2i", 0.2893, 0.3392, 0.6043], ["O", "2i", 0.3857, 0.922, 1.1881], ["O", "2i", 0.4932, 0.9895, 0.7811], ["O", "2i", 0.5064, 0.5573, 0.7714]], "relaxed_in": "r²SCAN+rVV10", "before_relaxation": {"source": "a calculated one from the Alexandria database", "space_group": "P-1", "cell": {"a": 7.545, "b": 7.962, "c": 8.222, "alpha": 65.22, "beta": 82.48, "gamma": 83.21}, "sites": [["Fe", "2i", 0.0661, 0.1832, 0.1762], ["Mo", "2i", 0.0702, 0.269, 0.5555], ["Mo", "2i", 0.255, 0.491, 0.7568], ["O", "2i", 0.0013, 0.0626, 0.7531], ["O", "2i", 0.0255, 0.529, 0.3363], ["O", "2i", 0.1407, 0.6553, 0.8509], ["O", "2i", 0.1539, 0.1771, 0.3884], ["O", "2i", 0.1817, 0.6742, 0.515], ["O", "2i", 0.2186, 0.2769, 0.9669], ["O", "2i", 0.2753, 0.3159, 0.6196], ["O", "2i", 0.3671, 0.8664, 0.973], ["O", "2i", 0.4552, 0.9211, 0.8259], ["O", "2i", 0.477, 0.5268, 0.7378]]}}, "values": {"formation_energy_eV_per_atom": -1.485, "energy_above_hull_meV_per_atom": 154, "cohesive_energy_eV_per_atom": 4.98, "band_gap_eV": 1.08, "gap_is_direct": true, "least_direct_gap_eV": 1.08, "density_g_per_cm3": 3.89, "volume_Å3_per_atom": 13.39, "magnetic_order": "antiferromagnetic", "kind_of_order_is_decided_in_this_method": true, "net_moment_μB_per_formula_unit": 0.0, "dimensions_of_bonding": 2, "is_polar": false, "nearest_neighbours_Å": {"O–O": 1.2, "Mo–O": 1.68, "Fe–O": 1.86}, "neighbours": {"Fe": "5 O at 1.86 to 2.05 Å [FeO₅ square pyramid]", "Mo1": "6 O (5 at 1.75 to 2.01 and 1 at 2.30 Å) [MoO₆ octahedron, uneven bonds, angles 66 to 107°]", "Mo2": "6 O at 1.68 to 2.28 Å [MoO₆ octahedron, uneven bonds, angles 61 to 108°]", "O1": "1 Mo at 1.89 Å and 2 Fe at 1.97 and 2.05 Å", "O2": "3 Mo (1 at 1.97, 1 at 2.28 and 1 at 2.30 Å)", "O3, O4 and O6": "1 Mo at 1.75 to 1.82 Å and 1 Fe at 1.86 to 2.02 Å (Mo–O–Fe 130 to 139°)", "O5": "2 Mo at 1.96 and 2.01 Å (119° apart)", "O7": "2 Mo at 1.75 and 2.19 Å (117° apart)", "O8 and O9": "1 O at 1.20 Å", "O10": "1 Mo at 1.68 Å"}, "shortest_distances_of_other_pairs_Å": {"Fe–Fe": 3.12, "Mo–Mo": 3.37, "Fe–Mo": 3.43}, "lowest_mixture_of_other_formulas": [{"formula": "MoO3", "space_group": "P2_1/c", "share_of_atoms": 0.615, "formation_energy_eV_per_atom": -2.093, "structure_is_from": "the Materials Project"}, {"formula": "FeO2", "space_group": "P4_2/mnm", "share_of_atoms": 0.231, "formation_energy_eV_per_atom": -1.473, "structure_is_from": "our own calculations"}, {"formula": "O2", "space_group": "C2/m", "share_of_atoms": 0.154, "formation_energy_eV_per_atom": -0.068, "structure_is_from": "the Materials Project"}], "energy_above_that_mixture_meV_per_atom": 154}, "measured": ["Measured: volume 14.58 Å³/atom (diffraction)."], "notes_on_the_results": {"notes": ["A learned potential took the first steps in at least one of the crystal's relaxations, and DFT finished the one that gave this structure. No distortion of lower symmetry was looked for, except any that an order of spins or orbitals brings, so the crystal may be unstable against one.", "The crystal's relaxation moved far from the starting structure.", "Through its 5 O, Fe shares an edge with 1 Fe, and corners with 5 Mo. Through its 6 O, Mo1 shares edges with 3 Mo, and corners with 3 Fe. Through its 6 O, Mo2 shares edges with 2 Mo, and corners with 2 Fe.", "The strongest bonds, judged by their lengths, form layers and separate O₂ groups, and the shortest contact between those is O–O at 2.73 Å. That joins two of one kind of part, and not parts of different kinds.", "The formation energy is relative to ferromagnetic bcc Fe, bcc Mo and O₂ molecules.", "The MoO₃ in the mixture lies 22 meV per atom below a measured form, which is in space group Pnma (COD 9014987).", "Another structure of this formula, in space group P-1 too but with its atoms arranged differently, lies 97 meV per atom above the crystal.", "The band gap is direct, at the zone-boundary point k = (0.5, 0.5, 0). Here k is in the reciprocal axes of the conventional cell."]}, "run_times": {"relaxation_and_ground_state": ["The learned potential PET-OMat, first guess at the structure, which DFT may not use (26 atoms): 12 s on 4 vCPUs (Intel Xeon).", "r²SCAN+rVV10 single point, 98 runs: from 12 s (26 atoms, 60 k-points, light settings) to 5.2 min (52 atoms, 32 k-points, spin-polarised, light settings) on 16 vCPUs, summing to 2.2 h.", "r²SCAN+rVV10 single point, 39 runs (spin-polarised, light settings): from 35 s (26 atoms, 24 k-points) to 16 min (52 atoms, 12 k-points) on 4 vCPUs (Intel Xeon), summing to 77 min.", "r²SCAN+rVV10 relaxation, 31 runs: from 16 s (26 atoms, 60 k-points, 2 steps) to 17 min (52 atoms, 32 k-points, spin-polarised, 30 steps) on 16 vCPUs, summing to 78 min.", "r²SCAN+rVV10 single point, 4 runs (52 atoms, spin-polarised, light settings): from 86 s (40 k-points) to 4.5 min (45 k-points) on 16 vCPUs (Intel Xeon), summing to 14 min.", "r²SCAN+rVV10 single point with band energies, 3 runs (26 atoms, 120 k-points, spin-polarised): from 2.0 min (bands at 38 k-points) to 5.3 min (bands at 15 k-points) on 16 vCPUs (Intel Xeon), summing to 11 min.", "Together these used 67 vCPU-hours."]}}